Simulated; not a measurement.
{"formula": "Cu2O", "space_group": "Pn-3m", "property": "point defect", "of": {"defect": "Li on Cu's site"}, "method": {"name": "r²SCAN supercell at one k-point, searched from several starting structures in PBEsol, corrected for its size, and set against HSE06's band edges, with the energies of the states that are stable or nearly so from a larger supercell of 120 atoms", "program": "VASP 6.6.1, with our DFT code for the band edges and the permittivity, and pydefect 0.10.1 for the correction", "known_error": "This sort of defect wasn't checked systematically, but donors' levels deeper than 0.1 eV were 0.4 eV from measured ones on average, and anion vacancies' 0.6 eV; formation energies were 0.5 eV off for Schottky and Frenkel pairs, nearly all in halides, and a like calculation of neutral oxygen vacancies was 0.8 eV off; those tests had no larger supercell."}, "notes": ["Charges from +2 to −2 were calculated, in a supercell of 54 atoms whose images lie 9.5 Å apart. There, at one mean-value k-point, away from Γ, VASP relaxed eleven defect structures with PBEsol, and then, with r²SCAN, the best at each charge that the defect held. A relaxation stops, often at its first step in the second functional, once it is predicted to gain under 4 meV more in the first or 8 meV in the second, and that gain is counted. One that runs out of steps may have up to 50 meV left. The size correction (after Kumagai and Oba) uses a static permittivity of 9.2.", "O₂ is taken as no richer than at 1000 K and 1 bar, and all else is at 0 K.", "An electron that might trap itself beside it wasn't sought. Only the nearest neighbours are listed, so longer bonds may be left out.", "The remaining notes are on the crystal's structure and ground state.", "r²SCAN binds monovalent Cu in oxides too weakly against divalent Cu and the metal, by about 0.1 eV for each Cu atom in our test against measurement. So it makes Cu₂O unstable against CuO and Cu, though the real one is stable.", "r²SCAN puts Cu's and Ag's filled d levels too high, so such a compound's gap is typically 0.8 to 1.5 eV too narrow, and can close."], "values": {"host_band_gap_eV": 2.03, "stable_charges": [0], "transition_levels": [], "formation_energy_with_fermi_level_at_valence_band_top_eV": {"0": 0.32}, "formation_energy_with_fermi_level_in_mid_gap_eV": 0.32, "growth_for_these_energies": {"favours_the_defect": "most", "chemical_potentials_from_elements_at_0_K_eV": {"Li": -2.44, "Cu": 0.0}, "in_equilibrium_with": ["the phases into which the crystal would decompose, in its place", "elemental Cu", "solid LiCu₂O₂ from the Materials Project"]}}, "structure": {"origin_choice": 2, "cell": {"a": 4.246}, "sites": [["Cu", "4b", 0, 0, 0], ["O", "2a", 0.25, 0.25, 0.25]], "relaxed_in": "r²SCAN", "starting_structure": "a measured one from the Crystallography Open Database"}, "ground_state": {"method": "r²SCAN", "program": "our DFT code", "energy_above_hull_meV_per_atom": 27, "magnetic_order": "none"}, "notes_on_the_results": {"notes": ["Aligned by the mean electrostatic potential, HSE06's valence-band top lies 0.85 eV below r²SCAN's, and its conduction-band bottom 0.39 eV above r²SCAN's, whose gap is 0.79 eV with the supercell's settings. Unless it is said below, a deep level stays put while those edges move, so its depth changes by that edge's shift.", "With r²SCAN, VASP also relaxed the states that are stable or nearly so in a larger supercell, of 120 atoms whose images lie 12.7 Å apart, and corrected them likewise. That changed their energies by 0.00 eV at 0. The results include those changes, while the structures and any other state's energy are the first cell's. Counting from the valence-band top, the first cell alone gave no level in the gap.", "The defect is neutral at every Fermi level, with no level in the gap.", "At a charge of 0, it has 2 O at 1.80 Å, where Cu had 2 O at 1.84 Å.", "These energies put the crystal 27 meV per atom above its competing phases of other formulas, which is within the functional's error, so it is taken as level with them, which narrows the chemical potentials' range or fixes them."]}, "run_times": {"this_property": ["Our DFT code, r²SCAN single point (6 atoms, 108 k-points): 4 s on 4 vCPUs (AMD EPYC).", "Our DFT code, HSE06 single point (6 atoms, 256 k-points): 11 s on 16 vCPUs (AMD EPYC).", "Our DFT code, r²SCAN single point with band energies (6 atoms, 256 k-points, bands at 4 k-points): 6 s on 4 vCPUs (AMD EPYC).", "Our DFT code, r²SCAN DFPT Γ-point phonons, permittivity and Born charges with their ground state (6 atoms, 500 k-points, 500-point k-mesh for the density and further k-points of its own for the field's response): 13 s on 16 vCPUs (AMD EPYC).", "pydefect, finite-size charge corrections, 10 runs: 2 s each on 4 vCPUs (Intel Xeon), summing to 20 s.", "Its runs, timed or not, include those on the perfect crystal, and any on an element, but not those behind its hull of competing phases."]}}